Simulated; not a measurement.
{"formula": "LaPd5Ga2", "space_group": "Immm", "property": "optical response and colour of a metal", "method": {"name": "r²SCAN", "program": "dft", "known_error": "In our tests on 21 metals, its reflectance near 633 nm missed the measured one by 4 percentage points in the median, but by 19 to 28 in copper, TiN and AuAl₂, and in an earlier test by 38 in VN."}, "notes": ["The spectrum is that of independent particles, without local fields or spin–orbit coupling. The free electrons' damping isn't calculated, but taken as 0.1 eV. The transitions between bands are smeared by 0.1 eV, and their lifetimes, which would smooth peaks and dips, are left out.", "A reflectance is a flat surface's at normal incidence, and the colour is that of its mirror reflection in daylight. They and ε are means over polarisations. The film is free-standing and has that mean ε, and the sunlight is AM1.5G. The sphere is far smaller than the wavelength, and a value for a range is a mean over photon energy.", "r²SCAN misplaces the f levels of La, so the transitions from or to them are unreliable.", "The lowest plasmon is taken as the first energy at which ε₁ rises through zero with an ε₂ under 2, or under 5 if that zero is sharp. The strongest peak of energy loss can lie far higher. Over 8 eV ε₁ often grazes zero, so the plasmon can be many eV wide, and another zero could have counted. Its energy hasn't been tested against measurement."], "structure": {"cell": {"a": 3.969, "b": 7.081, "c": 10.065}, "sites": [["La", "2a", 0, 0, 0], ["Pd", "2d", 0.5, 0, 0.5], ["Pd", "8l", 0, 0.1955, 0.3562], ["Ga", "4j", 0.5, 0, 0.2589]], "relaxed_in": "r²SCAN", "starting_structure": "a calculated one from the Alexandria database"}, "values": {"unscreened_plasma_energy_of_free_electrons_eV": 4.31, "least_unscreened_plasma_energy_over_polarisations_eV": 3.54, "polarisation_of_plasmon_and_onset": "along b", "lowest_plasmon_eV": 22.27, "interband_onset_eV": null, "reflectance_percent": {"450 nm": 59, "550 nm": 59, "633 nm": 58, "650 nm": 58}, "permittivity_at_633_nm": {"ε1": -1.4, "ε2": 24}, "interband_ε2": {"0.5 eV": 45, "0.75 eV": 32, "1 eV": 29, "1.25 eV": 30, "1.5 eV": 25, "2 eV": 23, "3 eV": 11, "5 eV": 5.3}, "plasmonic_quality_−ε1/ε2_at_633_nm": 0.06, "colour_CIELAB": {"L*": 81, "a*": -1, "b*": 0, "C*": 1}, "sunlight_absorbed_by_an_opaque_piece_percent": 40, "daylight_through_a_10_nm_film_percent": 20, "width_of_hyperbolic_range_eV": 0.0, "absorption_of_a_small_sphere_in_water_um2_per_um3": {"400 to 700 nm": 16, "700 to 1350 nm": 5.1}, "mean_interband_ε2_from_800_to_2500_nm": 31}, "ground_state": {"method": "r²SCAN", "program": "dft", "energy_above_hull_meV_per_atom": 67, "magnetic_order": "none"}, "notes_on_the_results": {"notes": ["The free electrons' plasma energy is 4.31 eV (4.2 along a, 5.1 along b and 3.5 along c). The plasmon is given for light polarised along b, where the crystal conducts best. That polarisation's ε₁ first rises through zero at 1.50 eV, but with an ε₂ of 22 that is too damped to count as a plasmon. The lowest zero that is sharp, or has little loss, is the plasmon at 22.27 eV.", "For light polarised along b, the ε₂ of the transitions between bands is already over 1 at 0.3 eV, the lowest energy that is looked at, so no onset is given. A clear window, in which it stays under 1 just above the plasmon, is looked for only where the plasmon lies under 5 eV.", "At 633 nm, by axis, ε is 0.19 + 26i along a, −3.7 + 23i along b and −0.78 + 23i along c. Depending on the polarisation, it reflects 58% along a, 59% along b and 57% along c, a contrast of 2 points.", "The absorption of a small sphere of it in water has no strong, clear peak between 0.5 and 5 eV, but rises to 87 μm² per μm³ by 5 eV. The sphere's plasmon needs ε₁ near −3.5 and a small ε₂.", "From 0.78 eV to 1.54 eV, ε₁ is negative for one polarisation and positive for another, and that is the widest of several such stretches. But to count as hyperbolic it has to be larger in size than ε₂ in both, and no such range is 0.05 eV wide. Within that stretch it comes nearest at 1.00 eV, where ε is 1.9 + 32i along a, −11 + 27i along b and 12 + 35i along c."]}, "run_times": {"this_property": ["r²SCAN single point with independent-particle optics (8 atoms, 540 k-points, 270-point k-mesh for the optics, 144 bands, k·p interpolation between the k-points): 2.2 min on 4 vCPUs (AMD EPYC)."]}}